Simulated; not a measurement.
{"formula": "LaNb2N3", "space_group": "Immm", "property": "relaxed structure and formation energy", "method": {"name": "r²SCAN", "program": "dft", "known_error": "On compounds other than oxides and halides in our tests, it missed measured formation enthalpies by 0.06 eV per atom and volumes by 1.6% on average. Its competing phases and elements may have used any of our builds. Put on one zero, their energies agreed within 0.13 meV per atom in nine of ten, but about one magnetic run in fifty ended in another state."}, "notes": ["A learned potential took the relaxation's first steps, and DFT finished it. No distortion of lower symmetry was looked for, except any that an order of spins or orbitals brings, so the crystal may be unstable against one.", "The hull is built from a list of measured and predicted phases of these elements, in the same method. Most of those were relaxed by a learned potential and then loosely by DFT, which in a few left the potential's cell as it was.", "In our tests the cohesive energies of 22 transition metals missed by 0.4 eV per atom on average, and a compound carries its elements' errors in proportion.", "The states at the Fermi level are averaged over about 0.1 eV.", "A label such as N1 counts that element's sites, in the structure's order.", "The formation energy is relative to double hcp La, bcc Nb and N₂ molecules.", "Our list of phases has no other structure of this formula, so none was compared."], "structure": {"cell": {"a": 3.337, "b": 4.274, "c": 11.083}, "sites": [["La", "2a", 0, 0, 0], ["Nb", "4i", 0, 0, 0.312], ["N", "2c", 0.5, 0.5, 0], ["N", "4j", 0.5, 0, 0.1833]], "relaxed_in": "r²SCAN", "before_relaxation": {"source": "a calculated one from the Alexandria database", "space_group": "Immm", "cell": {"a": 3.346, "b": 4.315, "c": 11.128}, "sites": [["La", "2a", 0, 0, 0], ["Nb", "4i", 0, 0, 0.3112], ["N", "2c", 0.5, 0.5, 0], ["N", "4j", 0.5, 0, 0.1817]]}}, "values": {"formation_energy_eV_per_atom": -1.404, "energy_above_hull_meV_per_atom": 23, "cohesive_energy_eV_per_atom": 6.6, "band_gap_eV": 0.0, "states_at_fermi_level_per_eV_per_atom": 0.39, "unenhanced_sommerfeld_coefficient_mJ_per_K2_per_mol_of_atoms": 0.93, "density_g_per_cm3": 7.71, "volume_Å3_per_atom": 13.17, "magnetic_order": "none", "dimensions_of_bonding": 3, "is_polar": false, "nearest_neighbours_Å": {"Nb–N": 2.08, "La–N": 2.63}, "neighbours": {"La": "8 N (4 at 2.63 and 4 at 2.71 Å), 2 La at 3.34 Å and 10 Nb (8 at 3.42 and 2 at 3.46 Å) [LaN₈ cube]", "Nb": "5 N (1 at 2.08, 2 at 2.14 and 2 at 2.20 Å), 6 Nb (4 at 3.04 and 2 at 3.34 Å) and 5 La (4 at 3.42 and 1 at 3.46 Å) [distorted NbN₅ trigonal bipyramid]", "N1": "2 Nb at 2.08 Å (180° apart) and 4 La at 2.71 Å", "N2": "4 Nb (2 at 2.14 and 2 at 2.20 Å) and 2 La at 2.63 Å"}, "lowest_mixture_of_other_formulas": [{"formula": "La3Nb2N6", "space_group": "I4/mmm", "share_of_atoms": 0.611, "formation_energy_eV_per_atom": -1.561, "structure_is_from": "the Materials Project"}, {"formula": "NbN", "space_group": "P-62m", "share_of_atoms": 0.222, "formation_energy_eV_per_atom": -1.338, "structure_is_by_analogy": true}, {"formula": "Nb2N", "space_group": "P-31m", "share_of_atoms": 0.167, "formation_energy_eV_per_atom": -1.052, "structure_is_from": "the Materials Project"}], "energy_above_that_mixture_meV_per_atom": 23}, "notes_on_the_results": {"notes": ["Through its 8 N, La shares faces with 2 La, edges with 2 La and 10 Nb, and corners with 4 La and 4 Nb. Through its 5 N, Nb shares edges with 5 La and 4 Nb, and corners with 2 La and 5 Nb (Nb–N–Nb 99 to 180°).", "No lower state came from starting with parallel or opposed spins."]}, "run_times": {"relaxation_and_ground_state": ["The learned potential PET-MAD, first guess at the structure, which DFT may not use (6 atoms): 15 s on 4 vCPUs (AMD EPYC).", "r²SCAN single point, 11 runs: from 5 s (6 atoms, 384 k-points, light settings) to 13 s (12 atoms, 192 k-points, spin-polarised, light settings) on 4 vCPUs (AMD EPYC), summing to 1.7 min.", "r²SCAN single point, 2 runs (12 atoms, spin-polarised, light settings): 8 s (256 k-points) and 10 s (240 k-points) on 16 vCPUs (AMD EPYC).", "r²SCAN relaxation (6 atoms, 480 k-points, 6 steps): 14 s on 4 vCPUs (AMD EPYC).", "r²SCAN relaxation (6 atoms, 1,125 k-points, 4 steps): 10 s on 16 vCPUs (AMD EPYC).", "r²SCAN single point with band energies (6 atoms, 576 k-points, bands at 408 k-points): 8 s on 16 vCPUs (AMD EPYC).", "Together these used 18 vCPU-minutes."]}}